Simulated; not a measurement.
{"formula": "FePt9Zn2", "space_group": "P4/mmm", "property": "electric field gradients and quadrupole couplings", "method": {"name": "r²SCAN", "program": "dft", "known_error": "These runs use the DFT code's usual PAW data, as the ground state did."}, "notes": ["The gradients are for atoms at rest. Vzz is the tensor's principal value of largest size. A coupling is the size of eQVzz/h, for the isotope's tabulated quadrupole moment Q (Stone, IAEA, INDC(NDS)-0833, 2021). A site's number counts its element's sites in the structure's order.", "Spin–orbit coupling is left out, which can move the gradients at and beside Pt. In our tests it moved some heavy elements' by next to nothing, and Bi's in Bi₂Se₃ by over half.", "The gradients are those of the magnetic state, whose order, uneven filling of the orbitals or slight distortion can give a site a gradient or an asymmetry that the structure's symmetry forbids. Where it makes a site's atoms differ, the largest is given. An NQR line leaves out the hyperfine field of that order, which would split it.", "The remaining notes are on the crystal's structure and ground state.", "r²SCAN can give a metal moments that are too large, or that the real one lacks, and can choose the wrong order."], "caution": "Some of these results are doubtful; see the notes after them.", "structure": {"cell": {"a": 3.895, "c": 11.642}, "sites": [["Fe", "1a", 0, 0, 0], ["Pt", "1c", 0.5, 0.5, 0], ["Pt", "2e", 0, 0.5, 0.5], ["Pt", "2h", 0.5, 0.5, 0.3325], ["Pt", "4i", 0, 0.5, 0.1642], ["Zn", "2g", 0, 0, 0.3343]], "relaxed_in": "r²SCAN", "starting_structure": "a calculated one from the Alexandria database"}, "values": {"sites": {"Fe": {"Vzz_1e21_V_per_m2": 0.48, "asymmetry": 0.0}, "Pt1": {"Vzz_1e21_V_per_m2": -7.75, "asymmetry": 0.0, "Vzz_axis": "along c"}, "Pt2": {"Vzz_1e21_V_per_m2": -8.27, "asymmetry": 0.02, "Vzz_axis": "at right angles to c"}, "Pt3": {"Vzz_1e21_V_per_m2": -7.61, "asymmetry": 0.0, "Vzz_axis": "along c"}, "Pt4": {"Vzz_1e21_V_per_m2": -8.05, "asymmetry": 0.04, "Vzz_axis": "at right angles to c"}, "Zn": {"Vzz_1e21_V_per_m2": 0.14, "asymmetry": 0.0, "isotope": "67Zn", "quadrupole_coupling_size_MHz": 0.402, "highest_NQR_line_MHz": 0.121}}}, "ground_state": {"method": "r²SCAN", "program": "dft", "energy_above_hull_meV_per_atom": 0, "magnetic_order": "antiferromagnetic", "kind_of_order_is_decided_in_this_method": false}, "notes_on_the_results": {"notes": ["By Löwdin's projections in the DFT code, Pt1's d orbitals hold 8.99 electrons, and dxy + dx²−y² − (dxz + dyz)/2 − dz² is +0.05, with z along the axis of Vzz; Pt2's d orbitals hold 9.06 electrons, and dxy + dx²−y² − (dxz + dyz)/2 − dz² is +0.12, with z along the axis of Vzz; Pt4's d orbitals hold 9.02 electrons, and dxy + dx²−y² − (dxz + dyz)/2 − dz² is +0.08, with z along the axis of Vzz. These counts move charge from anions to cations, so they compare only between sites with like neighbours, and to about 0.03 electron. A positive imbalance makes Vzz more positive, but uneven p orbitals, which aren't counted, often outweigh it.", "The gradient at Pt1, Pt2, Pt3 and Pt4 is what is left of large parts that cancel.", "At Fe and Zn, a coarser mesh of k-points may change the gradient by up to a quarter, or by 0.04 × 10²¹ V/m² where it is small.", "We haven't compared a gradient at Pt1, Pt2, Pt3 and Pt4 with measurement, so the known error doesn't cover it.", "The remaining notes are on the crystal's structure and ground state.", "The magnetic order is undecided, since the lowest states are too close to rank with confidence."]}, "run_times": {"this_property": ["r²SCAN single point with electric field gradients (24 atoms, 512 k-points, spin-polarised): 1.8 min on 16 vCPUs (Intel Xeon).", "r²SCAN single point with electric field gradients on a coarser k-mesh as a check (24 atoms, 324 k-points, spin-polarised): 1.7 min on 16 vCPUs (Intel Xeon).", "r²SCAN single point (24 atoms, 324 k-points, spin-polarised): 52 s on 16 vCPUs (AMD EPYC).", "Together these used 71 vCPU-minutes."]}}